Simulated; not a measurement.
{"material": "amorphous SiO₂/largely crystalline HfO₂ with an oxide layer of 75% Y and 25% Rb", "family": "dipole layers between amorphous silica and largely crystalline hafnia", "design": {"dopant": "Y", "codopant": "Rb", "share": 25}, "added_cations_1e14_per_cm2": {"Rb": 1.81, "Y": 5.44}, "method": "Learned potentials made this structure. NEP89 quenched the two films, and PET-MAD relaxed them, and then, with every mass set to 25 u, melted the middle of the stack at 5000 K, held it at 3200 K for 4.5 ps, cooled it to 1400 K in 9 ps and then to 100 K, and relaxed it. r²SCAN at 500 eV (PAW, Γ point, dipole correction) then relaxed it for up to 12 steps, towards 0.12 eV/Å. Atoms tagged 0 stayed where the potentials put them, and those tagged 2 moved as one body. The undoped stacks' and crystalline oxides' values were calculated beforehand in the DFT code, with the same PAW files. A threshold shift is the vacuum step of a blank, which is the same stack with a layer of HfO₂, less this stack's.", "check_against_measurements": "This method missed its check: for six elements, differences between mean shifts were 0.32 V off, where 0.25 was allowed and predicting no change gives 0.44. That supports a large change's direction, and not its size. The other quantities are unchecked. No measured shift was compared for Rb. Measured with Y alone, in other stacks: −0.14 V for 0.1 nm of its oxide, and −0.22 V for 0.7 nm (Zheng et al., IEEE Transactions on Electron Devices, 2022).", "limits": "There is no silicon channel, gate metal or fixed charge, and the layer was put at the interface by hand. The potentials have no explicit long-range electrostatics. PET-MAD's energies favour large dipoles more than r²SCAN's do, so it probably exaggerates differences between layers. The slab's free faces can set its gap. The melt's height is fixed by an assumed volume for each oxide, which the added thickness mostly repeats.", "note": "This is one small glass. Its step scatters from glass to glass by 0.6 to 1.2 V, depending on the layer, so only the mean of many is a prediction. A state's shares are as the DFT code divides it among the atoms, and another division would give other shares.", "zero_of_the_shifts": "The blank only adds HfO₂ to HfO₂, which should shift nothing, yet its vacuum step lies 0.26 ± 0.05 V from that of the stack with no layer, for an unknown cause. So the zero of these shifts is unsure by about that much, and those from the blank were mostly more negative than the measured ones.", "threshold_shift_of_all_cells_V": {"mean": -1.014, "standard_error": 0.09, "cells": 125, "mean_from_the_stack_with_no_layer": -0.749}, "r2SCAN": {"vacuum_step_hafnia_less_silica_eV": -1.175, "slab_gap_eV": 4.075, "highest_filled_state_shares": {"O": 0.94, "Si": 0.0, "Hf": 0.05, "Y": 0.01, "Rb": 0.0}, "lowest_empty_state_shares": {"O": 0.53, "Si": 0.01, "Hf": 0.27, "Y": 0.15, "Rb": 0.04}, "threshold_shift_V": 0.207, "largest_force_left_eV_per_angstrom": 0.371, "dopants": {"Rb": {"effective_coordination_number": 6.1, "oxygen_bond_angstrom": 2.893, "share_of_its_oxygens_on_Si": 0.86, "share_of_its_oxygens_on_Hf": 0.36}, "Y": {"effective_coordination_number": 4.96, "oxygen_bond_angstrom": 2.237, "share_of_its_oxygens_on_Si": 0.35, "share_of_its_oxygens_on_Hf": 0.7}}, "Si_O_Si_bridges": 42, "oxygens_on_one_Si": 12, "O_O_bonds": 0}, "structure_from_the_learned_potentials": {"cell_angstrom": [10.5, 10.5, 29.0], "elements": "O O O Si O O Si O O Si Si Si O O Si Si O Si O Si O Si Si Si O O Si O Si O O O Si Si O O Si O O Si O O Si O O O O O O O O O O Si O Si Si O O Si O O O O O O O O Si O O O O Hf Hf O O O O O O O O Hf Hf O O Hf O O O Hf O O O O Hf Hf O O O O Hf O Hf O O O Hf O Hf Hf O O O O O Hf Hf Hf O O O Hf Hf O O Hf O Hf O O O Hf O Hf O O O O Hf O Hf O O Y O Y O Rb O Y O O Y O Rb O Y O Y O", "tags": "011011110011110001000010000011011101011110111101000011001110011110001010212112212221211212111111112222111222212212111221122122111222221121122211111111111111111111", "positions_angstrom": [[9.99, 1.163, 5.283], [6.954, 1.121, 11.154], [4.524, 7.198, 10.714], [6.334, 0.602, 7.072], [10.401, 8.319, 9.223], [7.254, 6.332, 12.169], [7.912, 4.858, 11.944], [10.276, 1.585, 12.497], [8.33, 4.993, 7.775], [7.31, 4.896, 9.039], [10.103, 2.14, 9.188], [5.723, 7.601, 9.685], [8.769, 10.062, 10.231], [10.372, 3.42, 10.126], [10.016, 8.405, 7.663], [2.273, 7.023, 6.893], [2.165, 5.665, 5.995], [7.556, 7.955, 11.928], [5.89, 4.426, 8.359], [10.462, 2.546, 6.072], [2.137, 4.033, 8.064], [7.879, 7.685, 5.849], [3.092, 4.683, 11.985], [8.198, 4.75, 6.158], [9.816, 9.944, 7.162], [5.176, 10.099, 6.52], [4.969, 8.501, 6.742], [7.59, 0.715, 6.054], [5.681, 4.523, 17.149], [6.805, 6.442, 9.352], [8.616, 7.689, 7.287], [4.125, 3.777, 12.744], [0.297, 4.552, 11.154], [9.834, 8.948, 10.578], [2.608, 6.528, 8.418], [7.762, 4.287, 10.426], [9.007, 10.452, 5.837], [1.486, 4.147, 12.251], [3.282, 4.649, 10.36], [7.656, 0.651, 9.806], [2.283, 0.947, 11.861], [3.49, 7.952, 6.298], [3.978, 7.555, 12.213], [9.125, 7.802, 11.46], [8.516, 1.908, 9.21], [4.475, 0.444, 13.258], [8.546, 9.016, 5.086], [9.567, 4.985, 12.122], [6.987, 0.029, 8.438], [0.841, 7.789, 6.942], [8.214, 6.169, 5.316], [1.482, 3.083, 5.711], [4.965, 7.833, 13.44], [3.03, 10.371, 12.833], [6.249, 7.796, 6.004], [5.566, 3.624, 6.96], [2.259, 5.192, 9.226], [3.044, 8.9, 12.124], [0.531, 1.028, 9.902], [2.477, 4.132, 6.479], [10.492, 2.224, 7.654], [7.322, 3.779, 12.956], [6.622, 8.539, 10.71], [0.417, 9.62, 11.587], [3.024, 6.24, 12.528], [5.664, 2.043, 7.273], [4.088, 3.887, 6.332], [4.992, 8.235, 8.331], [0.721, 0.734, 11.484], [6.736, 4.058, 5.912], [0.948, 5.632, 10.137], [9.41, 3.754, 5.728], [3.461, 0.179, 21.9], [0.87, 9.292, 18.605], [2.049, 5.435, 22.385], [6.816, 1.196, 14.855], [2.231, 0.42, 18.262], [8.67, 1.937, 23.865], [8.672, 8.933, 23.866], [0.974, 4.772, 15.692], [0.934, 0.186, 22.1], [6.185, 3.687, 22.1], [0.612, 8.936, 23.912], [2.837, 4.428, 16.492], [9.965, 0.185, 23.492], [6.515, 5.851, 17.373], [6.153, 8.873, 16.615], [2.05, 8.935, 22.386], [6.542, 3.119, 16.985], [8.67, 5.437, 23.868], [4.177, 0.578, 15.973], [6.438, 7.8, 18.251], [7.734, 0.626, 17.781], [0.753, 1.64, 16.273], [2.793, 2.859, 15.126], [9.943, 9.211, 20.111], [2.894, 6.933, 19.352], [3.437, 3.471, 19.735], [8.713, 7.18, 21.908], [3.42, 8.933, 23.858], [8.713, 0.181, 21.909], [0.611, 1.936, 23.913], [2.179, 0.248, 16.079], [7.83, 5.487, 20.251], [8.177, 2.079, 16.409], [6.186, 0.188, 22.1], [3.46, 3.683, 21.902], [0.932, 3.685, 22.097], [4.713, 7.185, 23.487], [8.62, 7.188, 17.991], [7.301, 8.936, 22.393], [2.048, 1.936, 22.385], [2.374, 8.931, 20.068], [5.859, 1.936, 23.914], [2.385, 6.148, 17.526], [9.286, 3.074, 17.745], [7.476, 1.975, 20.258], [4.713, 0.184, 23.486], [9.965, 3.685, 23.491], [8.727, 3.699, 19.829], [0.622, 7.282, 19.016], [0.935, 7.185, 22.099], [6.186, 7.187, 22.102], [0.613, 2.092, 18.405], [4.713, 3.685, 23.486], [5.86, 5.435, 23.914], [7.513, 8.873, 13.251], [8.676, 0.354, 19.688], [4.768, 7.095, 19.028], [7.3, 1.937, 22.392], [3.418, 1.934, 23.856], [3.42, 5.437, 23.857], [0.613, 5.434, 23.912], [9.965, 7.185, 23.491], [2.177, 1.96, 20.275], [9.142, 7.335, 19.884], [3.462, 7.181, 21.901], [4.618, 1.866, 19.301], [1.346, 9.011, 16.672], [8.71, 3.684, 21.909], [7.3, 5.436, 22.394], [5.86, 8.938, 23.913], [3.556, 0.221, 19.841], [10.352, 4.697, 19.311], [4.799, 4.519, 15.738], [0.08, 5.777, 17.518], [7.484, 8.716, 19.943], [0.713, 2.943, 14.371], [9.976, 1.962, 20.059], [0.739, 7.723, 13.767], [2.515, 5.269, 20.283], [8.034, 1.707, 12.97], [2.19, 3.345, 18.055], [2.054, 10.27, 14.142], [4.744, 2.49, 14.316], [4.995, 9.723, 19.006], [6.859, 6.25, 14.779], [4.478, 4.364, 18.217], [5.809, 9.581, 14.508], [10.132, 0.301, 18.206], [5.601, 0.68, 17.601], [9.117, 2.636, 14.779]]}, "structure_after_r2SCAN": {"cell_angstrom": [10.5, 10.5, 29.0], "elements": "O O O Si O O Si O O Si Si Si O O Si Si O Si O Si O Si Si Si O O Si O Si O O O Si Si O O Si O O Si O O Si O O O O O O O O O O Si O Si Si O O Si O O O O O O O O Si O O O O Hf Hf O O O O O O O O Hf Hf O O Hf O O O Hf O O O O Hf Hf O O O O Hf O Hf O O O Hf O Hf Hf O O O O O Hf Hf Hf O O O Hf Hf O O Hf O Hf O O O Hf O Hf O O O O Hf O Hf O O Y O Y O Rb O Y O O Y O Rb O Y O Y O", "tags": "011011110011110001000010000011011101011110111101000011001110011110001010212112212221211212111111112222111222212212111221122122111222221121122211111111111111111111", "positions_angstrom": [[9.99, 1.163, 5.283], [6.814, 1.114, 11.098], [4.537, 6.947, 10.6], [6.334, 0.602, 7.072], [10.334, 8.287, 9.222], [7.234, 6.211, 12.282], [7.93, 4.754, 11.975], [10.178, 1.408, 12.343], [8.33, 4.993, 7.775], [7.31, 4.896, 9.039], [10.117, 2.063, 9.18], [5.72, 7.539, 9.653], [8.688, 10.027, 10.34], [10.398, 3.315, 10.136], [10.016, 8.405, 7.663], [2.273, 7.023, 6.893], [2.165, 5.665, 5.995], [7.485, 7.839, 11.968], [5.89, 4.426, 8.359], [10.462, 2.546, 6.072], [2.137, 4.033, 8.064], [7.879, 7.685, 5.849], [3.034, 4.602, 11.96], [8.198, 4.75, 6.158], [9.816, 9.944, 7.162], [5.176, 10.099, 6.52], [4.969, 8.501, 6.742], [7.59, 0.715, 6.054], [5.608, 3.844, 17.303], [6.865, 6.456, 9.306], [8.616, 7.689, 7.287], [4.11, 3.819, 12.806], [0.302, 4.464, 11.147], [9.738, 8.856, 10.585], [2.608, 6.528, 8.418], [7.732, 4.272, 10.428], [9.007, 10.452, 5.837], [1.479, 4.006, 12.218], [3.261, 4.551, 10.341], [7.613, 0.627, 9.817], [2.209, 0.829, 11.907], [3.49, 7.952, 6.298], [3.894, 7.437, 12.012], [9.029, 7.687, 11.419], [8.533, 1.845, 9.243], [4.435, 0.133, 13.147], [8.546, 9.016, 5.086], [9.576, 4.932, 12.095], [6.987, 0.029, 8.438], [0.841, 7.789, 6.942], [8.214, 6.169, 5.316], [1.482, 3.083, 5.711], [4.82, 7.738, 13.281], [2.996, 10.098, 12.671], [6.249, 7.796, 6.004], [5.566, 3.624, 6.96], [2.258, 5.177, 9.226], [3.06, 8.797, 11.7], [0.55, 0.898, 9.814], [2.477, 4.132, 6.479], [10.492, 2.224, 7.654], [7.409, 3.593, 12.946], [6.528, 8.446, 10.771], [0.387, 9.473, 11.544], [2.907, 6.18, 12.418], [5.664, 2.043, 7.273], [4.088, 3.887, 6.332], [4.992, 8.235, 8.331], [0.685, 0.572, 11.391], [6.736, 4.058, 5.912], [0.933, 5.568, 10.135], [9.41, 3.754, 5.728], [3.007, -0.793, 21.645], [0.677, 8.326, 18.253], [1.595, 4.464, 22.13], [6.637, 1.033, 14.845], [2.026, -0.499, 18.062], [8.216, 0.965, 23.61], [8.218, 7.961, 23.611], [0.984, 3.986, 15.582], [0.48, -0.786, 21.845], [5.731, 2.715, 21.845], [0.158, 7.965, 23.657], [2.806, 3.607, 16.426], [9.511, -0.787, 23.237], [6.126, 5.325, 17.169], [6.092, 8.301, 16.513], [1.596, 7.964, 22.13], [6.761, 2.687, 17.534], [8.216, 4.465, 23.612], [4.142, -0.197, 15.998], [6.235, 7.16, 18.142], [7.691, 0.044, 17.499], [0.763, 0.851, 16.134], [2.809, 2.158, 14.94], [9.816, 8.272, 19.888], [2.763, 6.074, 19.254], [3.09, 2.616, 19.587], [8.259, 6.208, 21.652], [2.966, 7.962, 23.603], [8.259, -0.791, 21.654], [0.157, 0.965, 23.658], [2.166, -0.541, 15.909], [6.954, 4.279, 20.054], [8.061, 1.588, 16.333], [5.732, -0.784, 21.844], [3.006, 2.711, 21.647], [0.478, 2.714, 21.842], [4.259, 6.214, 23.232], [8.278, 6.504, 17.936], [6.847, 7.965, 22.138], [1.594, 0.965, 22.13], [2.133, 8.021, 19.79], [5.405, 0.964, 23.658], [2.428, 5.34, 17.366], [9.427, 2.505, 17.61], [7.065, 0.916, 19.989], [4.259, -0.787, 23.23], [9.511, 2.713, 23.236], [8.165, 2.82, 19.551], [0.46, 6.364, 18.672], [0.481, 6.213, 21.844], [5.732, 6.215, 21.847], [0.445, 1.081, 18.267], [4.259, 2.714, 23.231], [5.406, 4.464, 23.659], [7.479, 8.821, 13.24], [8.474, -0.6, 19.512], [4.613, 6.353, 19.045], [6.846, 0.965, 22.137], [2.964, 0.962, 23.6], [2.966, 4.465, 23.602], [0.159, 4.463, 23.656], [9.511, 6.213, 23.236], [1.796, 1.039, 20.012], [9.031, 6.389, 19.705], [3.008, 6.21, 21.645], [4.267, 1.024, 19.189], [1.263, 8.222, 16.329], [8.256, 2.712, 21.654], [6.846, 4.465, 22.139], [5.406, 7.966, 23.658], [3.308, -0.701, 19.63], [9.556, 4.356, 19.53], [4.876, 3.473, 15.848], [0.074, 4.557, 17.553], [7.219, 7.985, 19.846], [0.726, 2.24, 14.285], [9.605, 1.107, 19.773], [0.476, 7.292, 13.704], [2.084, 4.371, 20.041], [7.983, 1.448, 12.913], [1.799, 2.682, 17.944], [2.037, 9.751, 13.937], [4.712, 2.143, 14.023], [4.84, 8.946, 18.83], [5.894, 5.678, 14.542], [4.3, 3.56, 18.238], [5.727, 9.254, 14.55], [9.935, -0.655, 17.976], [5.542, 0.062, 17.66], [9.125, 2.005, 14.748]]}, "run_times": ["melt and quench of 2 cells with the learned potential PET-MAD, 64 runs (162 atoms): 2,376 to 4,956 s each on 4 vCPUs (AMD EPYC, Intel Xeon).", "r²SCAN relaxation, 126 runs (162 atoms): 130 to 880 s each on 16 vCPUs (AMD EPYC, Intel Xeon).", "HSE06 single point, 4 runs (162 atoms): 788 to 1,684 s each on 16 vCPUs (Intel Xeon)."]}